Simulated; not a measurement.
{"formula": "C12H8MnN4S2", "space_group": "C2/c", "property": "magnetic ground state among collinear orders", "method": {"name": "r²SCAN+rVV10", "program": "dft", "known_error": "On insulators without a U in our tests, it told rightly whether a magnet has a net moment or is an antiferromagnet in 124 of 135, missed measured ordered moments by 0.4 μB on average, and gave an order to 9 of 22 that really have none. Its competing phases and elements may have used one too. Put on one zero, their energies agreed within 0.13 meV per atom in nine of ten, but about one magnetic run in fifty ended in another state."}, "notes": ["The moments are spins alone, and a site's is that within a sphere whose radius is about 0.4 of its atom's shortest bond.", "Without a U, the gap in r²SCAN+rVV10 of a compound with moments on an open d shell can be several times too narrow."], "caution": "Some of these results are doubtful; see the notes after them.", "values": {"magnetic_order": "antiferromagnetic", "kind_of_order_is_decided_in_this_method": true, "net_moment_μB_per_formula_unit": 0.0, "site_moments_μB": {"Mn": [4.02, -4.02]}, "list_of_orders": [{"order": "spins opposed in all of the Mn–Mn pairs at 6.00 Å, none at 7.53 Å and none at 8.17 Å", "energy_meV_per_magnetic_atom": -19.9}, {"order": "the ground state's order (spins opposed in all of the Mn–Mn pairs at 6.00 Å, none at 7.53 Å and all at 8.17 Å)", "energy_meV_per_magnetic_atom": -19.9}, {"order": "spins opposed in all of the Mn–Mn pairs at 6.00 Å, all at 7.53 Å and half at 8.17 Å", "energy_meV_per_magnetic_atom": -19.8}, {"order": "spins opposed in half of the Mn–Mn pairs at 6.00 Å, all at 7.53 Å and none at 8.17 Å", "energy_meV_per_magnetic_atom": -10.1}, {"order": "parallel spins", "energy_meV_per_magnetic_atom": 0}]}, "structure": {"cell": {"a": 7.519, "b": 15.917, "c": 10.505, "beta": 91.04}, "sites": [["Mn", "4e", 0, 0.0904, 0.25], ["C", "8f", 0.0844, 0.2316, 0.889], ["C", "8f", 0.0877, 0.2792, 0.2198], ["C", "8f", 0.1592, 0.1531, 0.8697], ["C", "8f", 0.1749, 0.3527, 0.1849], ["C", "8f", 0.1801, 0.3019, 0.8536], ["C", "8f", 0.2001, 0.0302, 0.551], ["N", "8f", 0.1492, 0.0143, 0.1321], ["N", "8f", 0.1602, 0.2031, 0.1995], ["H", "8f", 0.0454, 0.2384, 0.569], ["H", "8f", 0.0895, 0.0966, 0.8963], ["H", "8f", 0.1155, 0.4138, 0.1993], ["H", "8f", 0.1289, 0.3648, 0.868], ["S", "8f", 0.2345, 0.4072, 0.5607]], "relaxed_in": "r²SCAN+rVV10", "starting_structure": "a measured one from the Crystallography Open Database"}, "ground_state": {"method": "r²SCAN+rVV10", "program": "dft", "energy_above_hull_meV_per_atom": 216}, "notes_on_the_results": {"notes": ["By their coarse meshes of k-points, the list's energies can be several meV off.", "Spins are opposed in all of the Mn–Mn pairs at 5.99 Å and in none at 7.52 Å. The spins form alternating (001) layers, 5.3 Å apart.", "This is the lowest state found from nine collinear starts. The list's distances and energies, per Mn, are from rougher runs with fewer k-points, on the structure relaxed from parallel spins. With the two compared states relaxed and with the full k-points, this state lies 21 meV per Mn below parallel spins. The list leaves out further states, from −10.1 up."]}}